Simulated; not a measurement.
{"formula": "SrPb2Br6·5H2O", "space_group": "C2/c", "property": "refractive index and optical absorption", "method": {"name": "r²SCAN with spin–orbit coupling, by independent particles, with the shift that would give HSE06's gap without the coupling, and without excitons, local fields or phonons", "program": "dft", "known_error": "In our tests it missed 15 measured gaps of compounds of Tl, Pb or Bi by 0.4 eV on average, mostly too low, and eight refractive indices were 4% too high."}, "notes": ["Each transition is smeared by 0.1 eV, which limits how well an onset is placed.", "If this is a halide perovskite, its gap with the coupling is far too narrow: in our tests by 0.5 eV with germanium, and in static cubic cells by 1.1 to 2.1 with tin and 1.5 with lead.", "The remaining notes are on the crystal's structure and ground state.", "The gap in r²SCAN is typically 20 to 30% too narrow, by our tests.", "With spin–orbit coupling a gap in r²SCAN is usually too narrow, so it needn't be nearer the real one than the gap without."], "values": {"refractive_index_at_long_wavelengths": 1.98, "electronic_permittivity": 3.93, "refractive_index_at_589_nm": 2.07, "refractive_index_at_589_nm_by_polarisation": {"along b": 2.05, "nearly perpendicular to the bc plane": 2.07, "at 6° from c": 2.09}, "birefringence_at_long_wavelengths": 0.036, "birefringence_at_589_nm": 0.047, "abbe_number": 15, "onset_of_direct_absorption_at_1_per_μm_eV": 3.79, "onset_above_band_gap_eV": 0.09, "onset_of_direct_absorption_at_10_per_μm_eV": 3.89, "direct_absorption_at_589_nm_per_μm": 0, "efficiency_of_an_ideal_solar_cell_0.5_μm_thick_by_direct_absorption_percent": 0.3}, "structure": {"cell": {"a": 15.309, "b": 12.35, "c": 9.315, "beta": 114.67}, "sites": [["Sr", "4e", 0, 0.0128, 0.25], ["Pb", "8f", 0.1425, 0.4127, 0.9718], ["O", "4e", 0, 0.2169, 0.25], ["O", "8f", 0.0705, 0.0891, 0.5597], ["O", "8f", 0.1743, 0.076, 0.3112], ["H", "8f", 0.0548, 0.2644, 0.2731], ["H", "8f", 0.0524, 0.1652, 0.5491], ["H", "8f", 0.1405, 0.0915, 0.6128], ["H", "8f", 0.1796, 0.1123, 0.2222], ["H", "8f", 0.2095, 0.1215, 0.402], ["Br", "8f", 0.0668, 0.3712, 0.6077], ["Br", "8f", 0.1469, 0.1657, 0.9664], ["Br", "8f", 0.1935, 0.3688, 0.3166]], "relaxed_in": "r²SCAN", "starting_structure": "a calculated one from the Materials Project"}, "ground_state": {"method": "r²SCAN", "program": "dft", "energy_above_hull_meV_per_atom": 0, "magnetic_order": "none"}, "notes_on_the_results": {"notes": ["Every transition is moved up by 0.48 eV, which without the coupling would make the least direct gap 4.59 eV, as in HSE06. The coupling narrows r²SCAN's least direct gap by 0.80 eV, to 3.31 eV, which the shift makes 3.79 eV. It narrows r²SCAN's band gap by 0.80 eV, and the same change turns the 4.51 eV in HSE06 into 3.71 eV.", "Up to 11 eV, the mean ε₂, smoothed, has peaks of 5.0 at 4.5 eV, 5.3 at 6.4 eV and 3.5 at 10.0 eV.", "Without the coupling, by the same functional and shift, absorption would reach 1 per μm at 4.59 eV, which is 0.08 eV above its band gap of 4.51 eV; the index at 589 nm would be 2.01; the Abbe number would be 19.7; a film's efficiency would be 0.0%."]}, "run_times": {"this_property": ["r²SCAN single point (48 atoms, 12 k-points): 26 s on 4 vCPUs (AMD EPYC).", "r²SCAN single point (48 atoms, 48 k-points): 17 s on 16 vCPUs (AMD EPYC).", "HSE06 single point with band energies (48 atoms, 9 k-points, bands at 6 k-points): 51 s on 32 vCPUs (AMD EPYC).", "r²SCAN+SOC single point with band energies (48 atoms, 12 k-points, with a search for the band edges over many further k-points): 33 s on 16 vCPUs (AMD EPYC).", "r²SCAN+SOC single point with independent-particle optics (48 atoms, 3×3×3 k-mesh, 6×6×6 k-mesh for the optics, 342 empty bands): 69 min on 32 vCPUs (AMD EPYC).", "r²SCAN single point with independent-particle optics, 2 runs (48 atoms, 171 empty bands): 6.3 min (24 k-points) and 6.6 min (3×3×3 k-mesh, 6×6×6 k-mesh for the optics) on 16 vCPUs (AMD EPYC).", "Together these used 41 vCPU-hours."]}}